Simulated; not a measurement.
{"material": "amorphous Ti₀.₉Sm₀.₁O₁.₁₉N₀.₅₁ on monolayer MoS₂", "family": "amorphous insulators on monolayer channels", "design": {"channel": "MoS2", "host": "Ti", "guest": "Sm", "share": 0.1, "nitrogen": 0.3}, "what": "one periodic stack of amorphous Ti₀.₉Sm₀.₁O₁.₁₉N₀.₅₁ and monolayer MoS₂, with two interfaces", "formula": "Mo12Sm4Ti37H8N22O51S24", "method": "A stack is periodic, with one perfect trigonal prismatic sheet of 12 formula units between the two faces of a film of the insulator. The film was melted and quenched alone by the learned potential PET-MAD, with every mass set to 25 u, and four hydrogens on each face, which extra anions balance (two H₂O in an oxide). Restraints kept it within 21 Å, the anions apart, and each hydrogen on an anion near its face. That potential, with D3's dispersion, laid the sheet on the film and set the stack's height. Then r²SCAN+rVV10 relaxed its atoms for up to about eight steps at Γ, and r²SCAN at one other k-point lined up the sheet and the film's middle by the potentials at their atoms. The insulator's edges are medians over 6 cells of the glass alone, which PET-MAD quenched and r²SCAN relaxed. They are from PBE0 with 1/ε∞ of exact exchange, in one snapshot of PET-MAD's zero-point and 300 K vibrations. The sheet is cut from the 2H crystal, as r²SCAN+rVV10 relaxes that. Its edges are the free sheet's in HSE06, each moved as spin–orbit coupling moves r²SCAN's. The code is our DFT code, but for the crystal, the spin–orbit shifts and the glass's ε∞, which are VASP's.", "check_against_measurements": {"summary": "This method failed its check, against 20 barriers for holes by photoemission on MoS₂ and WS₂ of one or more layers. A change of insulator was 1.31 eV off (root mean square), where 0.5 was allowed and predicting no change gives 1.28. The values were 1.0 eV off, and the worst, one each of TiO₂ and ZnO, 2.5 eV. Three changes of channel on silica were 0.95 eV off, against 0.57. Six conduction edges by internal photoemission were from 0.4 eV too low to 1.4 eV too high. These figures are from before hydrogen was tethered to the anions in the melt. The channel's gap, which the barrier for electrons subtracts, is unchecked, as are the density, the permittivity and the bonds.", "properties": {}}, "known_limit": "Where our DFT code holds a lanthanide's 4f shell in the core, it uses pslibrary's PAW files with an added f projector. That projector was set by agreement with VASP, so a repeat in VASP isn't wholly independent.", "caveats": ["The barriers rest on the dipoles of the film's faces, which the potential and the assumed amount of hydrogen set, and the standard errors leave that out. The potential feels no long-range field, and nothing keeps a film unpolarised. So a stack's barriers are for the film's middle, between faces whose own can differ by 2 eV. An insulator that is grown on a sheet may meet it quite differently, and its screening of the sheet's gap isn't included.", "A stack has a gap if r²SCAN gives it over 0.3 eV at its one k-point. The others are averaged in, and the mean is unsound if they are the majority.", "The learned potential treated Sm as Y. DFT has Sm with its 4f shell in the core, so the edges leave out any 4f levels.", "By our own rule, a cell is partly crystallised if its cations' strongest Bragg peak is over half a perfect crystal's. Glassy ones have 0.15 to 0.4 of it, and some lie between.", "The hybrid's gaps of these glasses can miss those of real films by about 2 eV either way. Silica's is 9.9 eV against a measured 8.9 (Afanas'ev and Stesmans, 2000).", "The quick quench leaves defects in some films, such as molecules of water, or silicon with under four anions."], "against_photoemission": "This very pair wasn't compared. In the check's TiO₂ on monolayer MoS₂, the barrier for holes is within 0.1 eV of one group's measured value. In the check's TiO₂ on multilayer MoS₂, the barrier for holes is 2.49 eV above one group's measured value. Those two groups' measurements conflict by about 2.5 eV, once the calculated change with thickness is allowed for. Nitrogen moves the valence edge, and this design may miss by another amount.", "this_stack": {"electron_barrier_ev": 0.326, "hole_barrier_ev": 0.833, "r2scan_gap_at_one_k_point_ev": 1.752}, "mean_of_all_stacks": {"electron_barrier_ev": 0.571, "hole_barrier_ev": 0.584, "percent_with_a_gap": 93.75}, "partly_crystallised": false, "strongest_bragg_peak_of_the_cations": 0.258, "closest_pair_across_without_hydrogen": {"atoms": "S–O", "angstrom": 2.84}, "hydrogens_on_no_anion": 0, "oxygens_with_two_or_more_hydrogens": 0, "quench_ps": 14.4, "structure_from_learned_potential": {"lattice_angstrom": [[11.0, 0.0, 0.0], [-5.5, 9.526, 0.0], [0.0, 0.0, 23.257]], "sites_fractional": [["Mo", 0.1626, 0.6745, 0.0636], ["S", 0.8289, 0.3419, 0.9962], ["S", 0.8304, 0.3422, 0.1299], ["Mo", 0.3302, 0.008, 0.0635], ["S", 0.9971, 0.6757, 0.9967], ["S", 0.9967, 0.6756, 0.1305], ["Mo", 0.1634, 0.1759, 0.0616], ["S", 0.8308, 0.843, 0.9967], ["S", 0.8305, 0.8438, 0.1301], ["Mo", 0.3291, 0.5102, 0.061], ["S", 0.9951, 0.1746, 0.9956], ["S", 0.9984, 0.1767, 0.1288], ["Mo", 0.4971, 0.8428, 0.0641], ["S", 0.1612, 0.5096, 0.9952], ["S", 0.1626, 0.5073, 0.1288], ["Mo", 0.496, 0.3422, 0.0619], ["S", 0.1637, 0.007, 0.9961], ["S", 0.1643, 0.011, 0.1296], ["Mo", 0.664, 0.6765, 0.0633], ["S", 0.3298, 0.3426, 0.9942], ["S", 0.3297, 0.3459, 0.1267], ["Mo", 0.8299, 0.0093, 0.0632], ["S", 0.499, 0.6788, 0.996], ["S", 0.4954, 0.6742, 0.1298], ["Mo", 0.6635, 0.1756, 0.0634], ["S", 0.3296, 0.8402, 0.9979], ["S", 0.3295, 0.8418, 0.131], ["Mo", 0.8303, 0.5085, 0.0634], ["S", 0.4967, 0.1739, 0.9963], ["S", 0.4964, 0.1771, 0.1298], ["Mo", 0.9969, 0.8422, 0.0635], ["S", 0.6647, 0.5104, 0.9962], ["S", 0.6614, 0.5075, 0.1295], ["Mo", 0.9958, 0.342, 0.0622], ["S", 0.6631, 0.009, 0.9969], ["S", 0.6643, 0.0104, 0.1306], ["O", 0.0328, 0.1416, 0.5964], ["Ti", 0.4459, 0.6919, 0.7491], ["O", 0.1937, 0.9202, 0.6508], ["Ti", 0.7, 0.7175, 0.2938], ["O", 0.3168, 0.2497, 0.2299], ["Ti", 0.141, 0.1124, 0.5353], ["Ti", 0.4323, 0.3774, 0.4932], ["O", 0.7791, 0.7186, 0.483], ["O", 0.2285, 0.9665, 0.7682], ["O", 0.3577, 0.72, 0.4755], ["Ti", 0.5264, 0.25, 0.3678], ["N", 0.5045, 0.8897, 0.3083], ["O", 0.5247, 0.9752, 0.502], ["O", 0.4686, 0.7977, 0.8129], ["N", 0.8188, 0.3517, 0.4409], ["O", 0.4154, 0.5387, 0.6667], ["O", 0.079, 0.6691, 0.6891], ["Ti", 0.9384, 0.0711, 0.762], ["Ti", 0.1086, 0.1888, 0.422], ["O", 0.4633, 0.128, 0.677], ["Ti", 0.4603, 0.516, 0.3607], ["O", 0.611, 0.8261, 0.7013], ["O", 0.3036, 0.244, 0.7142], ["Ti", 0.2551, 0.7873, 0.6515], ["N", 0.348, 0.7849, 0.7163], ["N", 0.0294, 0.0073, 0.7037], ["Ti", 0.2656, 0.1722, 0.2919], ["Ti", 0.7308, 0.7575, 0.7205], ["Ti", 0.6248, 0.1868, 0.4706], ["Ti", 0.4685, 0.4368, 0.7151], ["Ti", 0.9629, 0.0511, 0.3138], ["N", 0.6977, 0.3768, 0.3426], ["O", 0.9928, 0.23, 0.2645], ["Ti", 0.3515, 0.8742, 0.8098], ["O", 0.9011, 0.4414, 0.5914], ["Sm", 0.7467, 0.5372, 0.4288], ["O", 0.9757, 0.4367, 0.7551], ["N", 0.075, 0.0035, 0.2747], ["O", 0.4954, 0.685, 0.5552], ["O", 0.1709, 0.7115, 0.812], ["O", 0.4998, 0.3179, 0.7817], ["O", 0.3601, 0.9459, 0.88], ["N", 0.7719, 0.9074, 0.3054], ["O", 0.4171, 0.3386, 0.343], ["Ti", 0.8547, 0.0935, 0.5676], ["Ti", 0.1475, 0.5988, 0.7535], ["Ti", 0.5554, 0.5708, 0.6097], ["Ti", 0.3859, 0.9527, 0.3541], ["O", 0.4933, 0.0572, 0.7778], ["O", 0.3854, 0.0929, 0.3138], ["O", 0.9981, 0.4587, 0.3364], ["O", 0.5646, 0.2097, 0.5651], ["Ti", 0.8215, 0.3164, 0.362], ["N", 0.7382, 0.7168, 0.6288], ["N", 0.5905, 0.4511, 0.6637], ["O", 0.5044, 0.632, 0.2881], ["Ti", 0.0799, 0.8705, 0.7158], ["N", 0.2301, 0.6739, 0.5837], ["N", 0.7542, 0.9133, 0.5402], ["Ti", 0.8463, 0.7771, 0.5557], ["Ti", 0.1181, 0.3925, 0.3154], ["Ti", 0.0502, 0.5987, 0.5515], ["O", 0.939, 0.6824, 0.5763], ["O", 0.0493, 0.1503, 0.8237], ["N", 0.2499, 0.2037, 0.4688], ["N", 0.9769, 0.1422, 0.4883], ["N", 0.7767, 0.1341, 0.635], ["Ti", 0.74, 0.2676, 0.6025], ["Ti", 0.3478, 0.6704, 0.3014], ["Ti", 0.8862, 0.2827, 0.7095], ["O", 0.1376, 0.7516, 0.4946], ["N", 0.7878, 0.1291, 0.7581], ["O", 0.256, 0.9339, 0.4122], ["Sm", 0.5813, 0.0054, 0.6972], ["O", 0.4799, 0.5136, 0.4405], ["Ti", 0.3924, 0.1351, 0.7463], ["O", 0.2956, 0.0072, 0.5318], ["O", 0.2541, 0.755, 0.339], ["O", 0.9771, 0.6918, 0.4094], ["N", 0.0947, 0.4879, 0.5032], ["O", 0.0379, 0.2441, 0.7039], ["O", 0.6694, 0.6239, 0.3614], ["Sm", 0.8348, 0.5638, 0.6582], ["O", 0.2729, 0.1762, 0.6014], ["O", 0.2728, 0.5356, 0.7642], ["O", 0.2086, 0.5232, 0.2594], ["N", 0.9976, 0.9891, 0.3996], ["N", 0.0149, 0.9242, 0.5137], ["Ti", 0.3912, 0.0988, 0.6003], ["Ti", 0.6745, 0.9738, 0.3581], ["N", 0.5672, 0.0949, 0.3936], ["O", 0.7899, 0.2055, 0.5277], ["Ti", 0.3302, 0.8619, 0.5273], ["N", 0.5479, 0.2995, 0.4505], ["O", 0.5724, 0.473, 0.5454], ["Ti", 0.5757, 0.8372, 0.4983], ["O", 0.815, 0.8916, 0.7777], ["O", 0.0686, 0.342, 0.4103], ["Ti", 0.9589, 0.3156, 0.4756], ["O", 0.4141, 0.9297, 0.6052], ["O", 0.5787, 0.6145, 0.7594], ["N", 0.2986, 0.541, 0.3607], ["O", 0.3025, 0.4132, 0.5391], ["O", 0.8907, 0.7252, 0.7259], ["O", 0.7558, 0.3328, 0.6804], ["O", 0.8016, 0.6679, 0.2478], ["O", 0.1508, 0.2312, 0.3387], ["Ti", 0.8608, 0.9397, 0.4614], ["Ti", 0.1412, 0.1736, 0.6672], ["Ti", 0.0797, 0.8656, 0.4408], ["N", 0.6735, 0.8837, 0.4275], ["Ti", 0.3027, 0.5754, 0.5337], ["O", 0.8333, 0.149, 0.3541], ["Sm", 0.1459, 0.6167, 0.4136], ["H", 0.7981, 0.5792, 0.2531], ["H", 0.5422, 0.935, 0.2689], ["H", 0.0577, 0.9278, 0.2457], ["H", 0.0222, 0.2344, 0.2248], ["H", 0.591, 0.3458, 0.7973], ["H", 0.7517, 0.1337, 0.7979], ["H", 0.4341, 0.0284, 0.8981], ["H", 0.1227, 0.2472, 0.8224]]}, "structure_after_r2scan": {"lattice_angstrom": [[11.0, 0.0, 0.0], [-5.5, 9.526, 0.0], [0.0, 0.0, 23.257]], "sites_fractional": [["Mo", 0.0681, 0.6321, 0.0591], ["S", 0.7341, 0.2991, 0.9921], ["S", 0.7354, 0.2998, 0.1266], ["Mo", 0.2345, 0.9653, 0.0596], ["S", 0.9012, 0.6325, 0.9919], ["S", 0.9021, 0.632, 0.1256], ["Mo", 0.0682, 0.1327, 0.059], ["S", 0.7345, 0.7992, 0.9923], ["S", 0.735, 0.7998, 0.1269], ["Mo", 0.2342, 0.4661, 0.0591], ["S", 0.9011, 0.1322, 0.992], ["S", 0.9017, 0.133, 0.1261], ["Mo", 0.4013, 0.7995, 0.0596], ["S", 0.0679, 0.4659, 0.9916], ["S", 0.0675, 0.4654, 0.1263], ["Mo", 0.4008, 0.3003, 0.0601], ["S", 0.0684, 0.9656, 0.992], ["S", 0.0677, 0.9656, 0.1263], ["Mo", 0.5683, 0.633, 0.0597], ["S", 0.2349, 0.2998, 0.992], ["S", 0.2326, 0.2996, 0.1263], ["Mo", 0.7346, 0.9657, 0.0595], ["S", 0.4019, 0.6335, 0.9924], ["S", 0.4008, 0.6325, 0.1267], ["Mo", 0.5683, 0.1328, 0.0597], ["S", 0.2344, 0.7985, 0.9925], ["S", 0.2342, 0.7985, 0.1269], ["Mo", 0.7343, 0.4658, 0.0592], ["S", 0.4016, 0.1341, 0.9934], ["S", 0.4011, 0.1326, 0.1269], ["Mo", 0.9013, 0.7992, 0.0593], ["S", 0.5674, 0.4663, 0.9925], ["S", 0.5684, 0.4664, 0.127], ["Mo", 0.9014, 0.2995, 0.059], ["S", 0.5683, 0.9661, 0.9925], ["S", 0.5681, 0.9661, 0.1269], ["O", 0.0628, 0.135, 0.5962], ["Ti", 0.4769, 0.7208, 0.7575], ["O", 0.2186, 0.9395, 0.6508], ["Ti", 0.7311, 0.7303, 0.2914], ["O", 0.3555, 0.2864, 0.2318], ["Ti", 0.1791, 0.1142, 0.5365], ["Ti", 0.4596, 0.3879, 0.4941], ["O", 0.7975, 0.7323, 0.4842], ["O", 0.2523, 0.9836, 0.7711], ["O", 0.3869, 0.7288, 0.4786], ["Ti", 0.5536, 0.2548, 0.3687], ["N", 0.5382, 0.8975, 0.3092], ["O", 0.5498, 0.9863, 0.5024], ["O", 0.4905, 0.8219, 0.8203], ["N", 0.8511, 0.3595, 0.4406], ["O", 0.4311, 0.5393, 0.6614], ["O", 0.1109, 0.6971, 0.689], ["Ti", 0.9676, 0.0856, 0.7637], ["Ti", 0.1413, 0.1978, 0.4229], ["O", 0.4759, 0.1419, 0.681], ["Ti", 0.4946, 0.5275, 0.3598], ["O", 0.6323, 0.8414, 0.7047], ["O", 0.3252, 0.2595, 0.7168], ["Ti", 0.2867, 0.8113, 0.6533], ["N", 0.3741, 0.8078, 0.721], ["N", 0.0577, 0.0237, 0.7055], ["Ti", 0.3003, 0.1921, 0.2903], ["Ti", 0.7524, 0.7693, 0.7197], ["Ti", 0.6569, 0.1932, 0.47], ["Ti", 0.4834, 0.4543, 0.7179], ["Ti", 0.9943, 0.064, 0.3128], ["N", 0.7235, 0.3831, 0.3427], ["O", 0.0227, 0.24, 0.2624], ["Ti", 0.3706, 0.8957, 0.8132], ["O", 0.9482, 0.4481, 0.6033], ["Sm", 0.7729, 0.5462, 0.4323], ["O", 0.9988, 0.4667, 0.743], ["N", 0.111, 0.0228, 0.2727], ["O", 0.5276, 0.6966, 0.5566], ["O", 0.1921, 0.7257, 0.8126], ["O", 0.5079, 0.3368, 0.7894], ["O", 0.3711, 0.965, 0.8824], ["N", 0.8051, 0.9192, 0.3067], ["O", 0.4451, 0.3473, 0.3452], ["Ti", 0.8902, 0.1024, 0.5668], ["Ti", 0.1799, 0.6235, 0.7524], ["Ti", 0.5823, 0.5752, 0.612], ["Ti", 0.4146, 0.9563, 0.3505], ["O", 0.5167, 0.0798, 0.7825], ["O", 0.4096, 0.0996, 0.3146], ["O", 0.0272, 0.4642, 0.3367], ["O", 0.5994, 0.2229, 0.5694], ["Ti", 0.8476, 0.3223, 0.3619], ["N", 0.7649, 0.7298, 0.6308], ["N", 0.6145, 0.4665, 0.6711], ["O", 0.536, 0.6417, 0.2849], ["Ti", 0.105, 0.8852, 0.7172], ["N", 0.2624, 0.6931, 0.5867], ["N", 0.783, 0.9245, 0.5409], ["Ti", 0.8694, 0.7816, 0.5567], ["Ti", 0.1462, 0.4003, 0.3144], ["Ti", 0.0784, 0.6069, 0.5562], ["O", 0.9397, 0.6631, 0.5721], ["O", 0.0765, 0.1527, 0.8269], ["N", 0.2821, 0.2089, 0.4691], ["N", 0.0092, 0.1504, 0.488], ["N", 0.817, 0.1451, 0.635], ["Ti", 0.7796, 0.2765, 0.6018], ["Ti", 0.3779, 0.6754, 0.2981], ["Ti", 0.917, 0.2976, 0.7082], ["O", 0.1636, 0.762, 0.4996], ["N", 0.8255, 0.1551, 0.7618], ["O", 0.2964, 0.922, 0.4167], ["Sm", 0.6122, 0.0339, 0.6996], ["O", 0.5211, 0.5222, 0.4391], ["Ti", 0.4134, 0.155, 0.7518], ["O", 0.3163, 0.0222, 0.5352], ["O", 0.2826, 0.7647, 0.3314], ["O", 0.0093, 0.7092, 0.4112], ["N", 0.1213, 0.4978, 0.5079], ["O", 0.0692, 0.2613, 0.7034], ["O", 0.7023, 0.6351, 0.3584], ["Sm", 0.8608, 0.5631, 0.6659], ["O", 0.3122, 0.2029, 0.6015], ["O", 0.3039, 0.5587, 0.765], ["O", 0.2365, 0.5289, 0.2577], ["N", 0.0313, 0.998, 0.4008], ["N", 0.0417, 0.9268, 0.5141], ["Ti", 0.425, 0.1208, 0.6035], ["Ti", 0.7078, 0.9873, 0.3599], ["N", 0.6029, 0.106, 0.3919], ["O", 0.8231, 0.2157, 0.5277], ["Ti", 0.3552, 0.8782, 0.5286], ["N", 0.576, 0.3003, 0.4517], ["O", 0.5988, 0.4786, 0.5473], ["Ti", 0.606, 0.8501, 0.4997], ["O", 0.8391, 0.9078, 0.7763], ["O", 0.1064, 0.356, 0.4127], ["Ti", 0.9932, 0.3258, 0.4762], ["O", 0.4429, 0.9493, 0.6062], ["O", 0.5978, 0.6322, 0.7614], ["N", 0.3322, 0.5529, 0.3593], ["O", 0.3321, 0.4276, 0.5341], ["O", 0.9166, 0.7424, 0.7292], ["O", 0.7605, 0.3168, 0.6805], ["O", 0.8385, 0.6954, 0.2425], ["O", 0.179, 0.2411, 0.3388], ["Ti", 0.8927, 0.947, 0.4614], ["Ti", 0.1686, 0.1876, 0.6672], ["Ti", 0.1172, 0.879, 0.4421], ["N", 0.705, 0.8981, 0.4292], ["Ti", 0.3358, 0.593, 0.538], ["O", 0.8706, 0.1594, 0.3541], ["Sm", 0.1818, 0.634, 0.4139], ["H", 0.8418, 0.6095, 0.2408], ["H", 0.5772, 0.9423, 0.2698], ["H", 0.0941, 0.9506, 0.2418], ["H", 0.0536, 0.2459, 0.2231], ["H", 0.5922, 0.3694, 0.8116], ["H", 0.7859, 0.1554, 0.8014], ["H", 0.3764, 0.0465, 0.9005], ["H", 0.158, 0.2454, 0.8295]]}, "definitions": "The barrier for holes is the channel's valence edge less the insulator's, and that for electrons is the insulator's conduction edge less the channel's. By our own rule, the glass's valence edge passes over one filled level for every 20 anions, which in oxides usually puts it 0.2 to 0.7 eV under the highest, and with nitrogen can put it further. Its conduction edge passes over up to as many empty levels that are spread over fewer than ten atoms.", "run_times": ["r²SCAN and HSE06 on the channel in our DFT code, 2 runs (3 to 12 atoms): 8 to 30 s each on 16 vCPUs (AMD EPYC, Intel Xeon).", "melt, quench and vibrations of the glass with PET-MAD, 6 runs (105 atoms): 2,198 to 2,518 s each on 4 vCPUs (AMD EPYC).", "r²SCAN relaxation of the glass in our DFT code, 6 runs (105 atoms): 183 to 1,029 s each on 16 vCPUs (AMD EPYC, Intel Xeon).", "levels of the glass in our DFT code, once with HSE06 and twice with dielectric-dependent PBE0, 6 runs (105 atoms): 328 to 604 s each on 16 vCPUs (AMD EPYC, Intel Xeon).", "melt and quench of the film with PET-MAD, 16 runs (122 atoms): 1,576 to 4,232 s each on 4 vCPUs (AMD EPYC).", "relaxation of the sheet on the film with PET-MAD and D3, 16 runs (158 atoms): 434 to 843 s each on 4 vCPUs (AMD EPYC).", "r²SCAN+rVV10 relaxation of the stack in our DFT code, 16 runs (158 atoms): 72 to 212 s each on 16 vCPUs (AMD EPYC, Intel Xeon)."]}